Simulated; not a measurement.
{"formula": "Ba2MnTe3", "space_group": "Pnma", "property": "orbital make-up of the electronic states", "method": {"name": "r²SCAN+rVV10, with Löwdin's projections of the states", "program": "our DFT code", "known_error": "In our tests on 61 crystals, our DFT code and VASP agreed within 0.05 eV on a centre and 1 point on a share nine times in ten, but another choice of orbitals often changes a share by 10 to 60% of itself, and typically moves a centre by 0.1 eV, or by 0.3 for an early metal's d and 0.7 for a metal's p."}, "notes": ["Our DFT code projects the states on free atoms' orbitals, made orthogonal by Löwdin's method, and our own script averages over energy, so counts and shares are approximate.", "A shell's centre is the mean energy of the middle 80% of its filled states, over all its element's atoms, and its marks are the means around their 10% and 90% points. Its count includes its share of the bonds, so a formally empty shell has one too.", "Energies are from the valence-band top, and states are counted down to −12 eV, or −17 for Ba 5p, Te 5s and Te 5p. A shell may have gaps between its marks, so its centre is a mean and needn't be a level. Weight in a distant band can pull a mark far out, and the centre too.", "The shares of the highest filled and the lowest empty state are means over any states that are degenerate with them. Those within 0.3 eV can differ, since a flatter band nearby can outweigh that state.", "The rest of the states lies in shells that aren't named, such as most elements' outer s, or in no orbital, as between the atoms. Most metals' empty p shells aren't projected on, so their neighbours' counts and shares take in part of that weight.", "The empty d shell of Ba is projected on for the shares, and not for the counts.", "The d shell of Ba is wide enough to take in part of the neighbours' states, so its weight in the filled states can be too high.", "These states are calculated without spin–orbit coupling, which would split Ba 5p and Te 5p.", "The remaining notes are on the crystal's structure and ground state.", "Without a U, the gap in r²SCAN+rVV10 of a compound with moments on an open d shell can be several times too narrow.", "With spin–orbit coupling a gap in r²SCAN+rVV10 is usually too narrow, so it needn't be nearer the real one than the gap without.", "r²SCAN+rVV10 can choose the wrong magnetic order, or give one to a crystal that really has none."], "caution": "The crystal's structure or ground state is in some doubt; see the notes after the results.", "values": {"filled_shells": {"Ba 5p": {"electrons_per_atom": 6.0, "centre_eV": -13.02, "lower_mark_eV": -13.2, "upper_mark_eV": -12.5}, "Mn 3d": {"electrons_per_atom": 5.4, "centre_eV": -2.94, "lower_mark_eV": -3.5, "upper_mark_eV": -1.0}, "Te 5s": {"electrons_per_atom": 1.9, "centre_eV": -10.1, "lower_mark_eV": -10.9, "upper_mark_eV": -9.5}, "Te 5p": {"electrons_per_atom": 5.3, "centre_eV": -1.68, "lower_mark_eV": -3.3, "upper_mark_eV": -0.6}}, "shares_within_0.3_eV_of_the_valence_band_top_percent": {"Te 5p": 78, "Mn 3d": 12, "Ba 5d": 7, "the rest": 3}, "shares_within_0.3_eV_of_the_conduction_band_bottom_percent": {"Ba 5d": 47, "Mn 3d": 33, "Te 5p": 5, "the rest": 15}, "shares_of_the_highest_filled_state_percent": {"Te 5p": 81, "Mn 3d": 12, "Ba 5d": 4, "the rest": 3}, "shares_of_the_lowest_empty_state_percent": {"Ba 5d": 68, "Mn 3d": 17, "Te 5p": 3, "Te 5s": 1, "the rest": 12}}, "structure": {"cell": {"a": 9.706, "b": 4.737, "c": 18.956}, "sites": [["Ba", "4c", 0.0805, 0.25, 0.2121], ["Ba", "4c", 0.2481, 0.25, 0.9583], ["Mn", "4c", 0.1309, 0.25, 0.6354], ["Te", "4c", -0.0001, 0.25, 0.3993], ["Te", "4c", 0.186, 0.25, 0.7757], ["Te", "4c", 0.3802, 0.25, 0.5714]], "relaxed_in": "r²SCAN+rVV10", "starting_structure": "a measured one from the Crystallography Open Database"}, "ground_state": {"method": "r²SCAN+rVV10", "program": "our DFT code", "energy_above_hull_meV_per_atom": 0, "magnetic_order": "antiferromagnetic"}, "notes_on_the_results": {"notes": ["The highest energy at which Ba 5p holds most of the states is −12.75 eV, and the next band begins 1.90 eV above that.", "The remaining notes are on the crystal's structure and ground state.", "The ground state's band edges weren't searched for again with spin–orbit coupling, so its gap with that may be too wide."]}, "run_times": {"this_property": ["Our DFT code, r²SCAN+rVV10 single point with density of states, 2 runs (48 atoms, 3×3×3 k-mesh, 108-point k-mesh for the density of states, spin-polarised): 9.8 to 10 min each on 16 vCPUs (AMD EPYC).", "Of these, the runs added for the analysis of the shells (methods run: r²SCAN+rVV10) used 2.6 vCPU-hours.", "Of these, the runs added for the analysis of the band edges (methods run: r²SCAN+rVV10) used 2.8 vCPU-hours.", "A calculation may also rest on runs that weren't added for it."]}}